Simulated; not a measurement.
{"formula": "Zr6FeNi", "space_group": "Amm2", "property": "relaxed structure and formation energy", "method": {"name": "r²SCAN", "program": "dft", "known_error": "On magnetic metals in our tests, it missed measured formation enthalpies by 0.08 eV per atom and volumes by 2% on average. Its competing phases and elements may have used one too. Put on one zero, their energies agreed within 0.13 meV per atom in nine of ten, but about one magnetic run in fifty ended in another state."}, "notes": ["A learned potential took the relaxation's first steps, and DFT finished it. No distortion of lower symmetry was looked for, except any that an order of spins or orbitals brings, so the crystal may be unstable against one.", "The hull is built from a list of measured and predicted phases of these elements, in the same method. Most of those were relaxed by a learned potential and then loosely by DFT, which in a few left the potential's cell as it was.", "In our tests the cohesive energies of 22 transition metals missed by 0.4 eV per atom on average, and a compound carries its elements' errors in proportion.", "The states at the Fermi level are averaged over about 0.1 eV.", "A label such as Zr1 counts that element's sites, in the structure's order.", "The formation energy is relative to ω-Zr (lower in r²SCAN than its usual form), ferromagnetic bcc Fe and ferromagnetic fcc Ni.", "Our list of phases has no other structure of this formula, so none was compared.", "r²SCAN puts the magnetic metals Cr, Fe and Co too low in energy beside many of their compounds, so one that has been made can seem unstable, most of all where that element is among its competing phases. In our tests, the formation energies of CoSb, Co₂P, Zr₂Co, HfCo₂, FeGe, FeSi and Cr₃Si lay about 0.1 to 0.2 eV per atom above measured ones, but those of Pt's alloys with Cr or Fe (CrPt₃, FePt, FePt₃ and Fe₃Pt) lay about as far below.", "r²SCAN can give a metal moments that are too large, or that the real one lacks, and can choose the wrong order."], "structure": {"cell": {"a": 9.015, "b": 3.268, "c": 10.903}, "sites": [["Zr", "2a", 0, 0, 0], ["Zr", "2b", 0.5, 0, 0.1533], ["Zr", "4c", 0.195, 0, 0.7111], ["Zr", "4c", 0.3043, 0, 0.4416], ["Fe", "2a", 0, 0, 0.3079], ["Ni", "2b", 0.5, 0, 0.8495]], "relaxed_in": "r²SCAN", "before_relaxation": {"source": "a calculated one from the Open Quantum Materials Database", "space_group": "Amm2", "cell": {"a": 8.976, "b": 3.26, "c": 10.865}, "sites": [["Zr", "2a", 0, 0, 0], ["Zr", "2b", 0.5, 0, 0.156], ["Zr", "4c", 0.1935, 0, 0.718], ["Zr", "4c", 0.3021, 0, 0.4474], ["Fe", "2a", 0, 0, 0.3106], ["Ni", "2b", 0.5, 0, 0.8539]]}}, "values": {"formation_energy_eV_per_atom": -0.105, "energy_above_hull_meV_per_atom": 46, "cohesive_energy_eV_per_atom": 5.54, "band_gap_eV": 0.0, "states_at_fermi_level_per_eV_per_atom": 1.02, "unenhanced_sommerfeld_coefficient_mJ_per_K2_per_mol_of_atoms": 2.42, "density_g_per_cm3": 6.84, "volume_Å3_per_atom": 20.08, "magnetic_order": "antiferromagnetic", "kind_of_order_is_decided_in_this_method": true, "net_moment_μB_per_formula_unit": 0.0, "dimensions_of_bonding": 3, "is_polar": true, "nearest_neighbours_Å": {"Zr–Ni": 2.61, "Zr–Fe": 2.62}, "neighbours": {"Zr1": "3 Fe (2 at 2.66 and 1 at 3.36 Å, the nearest two 76° apart) and 10 Zr (4 at 3.26, 2 at 3.27 and 4 at 3.33 Å)", "Zr2": "3 Ni (2 at 2.69 and 1 at 3.31 Å, the nearest two 75° apart) and 12 Zr at 3.26 to 3.60 Å", "Zr3": "2 Fe at 2.62 Å (77° apart), 11 Zr at 3.10 to 3.61 Å and 1 Ni at 3.14 Å", "Zr4": "2 Ni at 2.61 Å (78° apart), 11 Zr at 3.10 to 3.60 Å and 1 Fe at 3.11 Å", "Fe": "9 Zr (6 at 2.62 to 2.66 and 3 at 3.11 to 3.36 Å) and 2 Fe at 3.27 Å", "Ni": "9 Zr (6 at 2.61 to 2.69 and 3 at 3.14 to 3.31 Å) and 2 Ni at 3.27 Å"}, "lowest_mixture_of_other_formulas": [{"formula": "Zr", "share_of_atoms": 0.438}, {"formula": "Zr2Ni", "space_group": "I4/mcm", "share_of_atoms": 0.375, "formation_energy_eV_per_atom": -0.305, "structure_is_from": "the Materials Project"}, {"formula": "ZrFe2", "space_group": "Fd-3m", "share_of_atoms": 0.188, "formation_energy_eV_per_atom": -0.199, "structure_is_from": "the Materials Project"}], "energy_above_that_mixture_meV_per_atom": 46}, "notes_on_the_results": {"notes": ["The relaxed crystal is itself among the listed phases, one from OQMD."]}, "run_times": {"relaxation_and_ground_state": ["The learned potential PET-OMat, first guess at the structure, which DFT may not use (8 atoms): 8 s on 4 vCPUs (AMD EPYC).", "r²SCAN single point, 8 runs (8 atoms): from 18 s (80 k-points, spin-polarised) to 54 s (320 k-points, spin-polarised, light settings) on 4 vCPUs (AMD EPYC), summing to 4.9 min.", "r²SCAN single point, 13 runs (spin-polarised): from 29 s (16 atoms, 160 k-points, light settings) to 1.9 min (32 atoms, 100 k-points, light settings) on 16 vCPUs (AMD EPYC), summing to 11 min.", "r²SCAN relaxation, 2 runs (spin-polarised): 53 s (8 atoms, 288 k-points, 7 steps) and 83 s (16 atoms, 144 k-points, 6 steps) on 16 vCPUs (AMD EPYC).", "r²SCAN single point with band energies (16 atoms, 264 k-points, bands at 156 k-points, spin-polarised): 1.9 min on 16 vCPUs (AMD EPYC).", "Together these used 4.5 vCPU-hours."]}}